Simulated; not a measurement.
{"formula": "MoCr2C", "space_group": "Cmcm", "property": "surface energy and work function", "of": {"face": "(1 0 0)", "termination": "MoCr2C, with MoCr2C at 1.46 Å beneath it as cut"}, "method": {"name": "r²SCAN on a slab", "program": "dft", "known_error": "In our r²SCAN tests, work functions were 0.2 eV too low on average and up to 0.7 (37 faces of 16 crystals), and five elements' mean surface energies within 21% of measurement; compounds' are untested."}, "notes": ["The slab has no spin, so any moment that Cr would take up at the face is left out.", "The surface stress is rough: in our test on one face of a metal, it went from 0.8 to 1.9 N/m with the mesh and the thickness.", "The cut breaks 27.9 Mo–Cr (2.64 to 2.65 Å), 21.0 Cr–Cr (2.39 to 2.92 Å), 14.0 Cr–C (2.07 Å), 7.0 Mo–C (2.29 Å) and 7.0 Mo–Mo (2.92 Å) bonds per nm², for the two new faces together.", "The slab is bare and stoichiometric. A learned potential (PET-OMat) chose its cut and starting positions, from which r²SCAN relaxed it. A reconstruction may have been missed, and no other thickness was tried.", "The remaining notes are on the crystal's structure and ground state.", "r²SCAN puts the magnetic metals Cr, Fe and Co too low in energy beside many of their compounds, so one that has been made can seem unstable, most of all where that element is among its competing phases."], "values": {"surface_energy_J_per_m2": 3.65, "work_function_eV": 4.09, "tensile_surface_stress_averaged_over_directions_N_per_m": 4.2, "outer_atoms_move_out_from_slab_middle_A": {"Mo": -0.1, "Cr": -0.05, "C": -0.03}}, "structure": {"cell": {"a": 2.923, "b": 8.537, "c": 6.708}, "sites": [["Mo", "4c", 0, 0.0602, 0.25], ["Cr", "8f", 0, 0.3503, 0.0589], ["C", "4c", 0, 0.7661, 0.25]], "relaxed_in": "r²SCAN", "starting_structure": "a calculated one from the Alexandria database", "slab": {"atoms": 64, "thickness_A": 11.7, "surface_cell": {"a": 6.71, "b": 8.54, "gamma": 90.0}}}, "ground_state": {"method": "r²SCAN", "program": "dft", "energy_above_hull_meV_per_atom": 162, "magnetic_order": "none"}, "run_times": {"this_property": ["The learned potential PET-OMat, first guess at the structure, which DFT may not use (8 atoms): 9 s on 4 vCPUs (Intel Xeon).", "The learned potential PET-OMat, screening and relaxations of candidate slabs, 3 runs (at most 112 atoms): from 30 s (1 face) to 2.2 min (13 faces) on 16 vCPUs, summing to 3.4 min.", "r²SCAN relaxation in a fixed cell, 3 runs (cell with vacuum): from 18 s (16 atoms, 104 k-points, 7 steps) to 66 s (64 atoms, 30 k-points, 10 steps) on 16 vCPUs (AMD EPYC), summing to 1.7 min.", "r²SCAN single point, 6 runs: from 10 s (8 atoms, 3,610 k-points) to 48 s (8 atoms, 2,835 k-points) on 16 vCPUs, summing to 2.4 min.", "Together these used 2.0 vCPU-hours.", "These runs were for 3 cuts of its faces together."]}}